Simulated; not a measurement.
{"formula": "GeAs2O4", "space_group": "P2_1/c", "property": "refractive index and optical absorption", "method": {"name": "r²SCAN by independent particles, moved to HSE06's gap, without excitons, local fields, phonons or spin–orbit coupling", "program": "dft", "known_error": "In our tests on 54 crystals with direct gaps over 1.2 eV, it missed the refractive index measured below the gap by 3% on average, while Abbe numbers were about a quarter too high, and absorption near the edge was often only half the measured."}, "notes": ["The onsets share the error of HSE06's gap. In our tests on 150 semiconductors to which it gave 1 to 4 eV, HSE06 missed the measured gap by 0.3 eV on average, and was up to about 1 eV too narrow in ionic ones.", "Coordinates of k are in the reciprocal axes of the conventional cell.", "The remaining notes are on the crystal's structure and ground state.", "The gap in r²SCAN is typically 20 to 30% too narrow, by our tests."], "values": {"refractive_index_at_long_wavelengths": 1.99, "electronic_permittivity": 3.97, "refractive_index_at_589_nm": 2.05, "refractive_index_at_589_nm_by_polarisation": {"at 41° from c": 2.02, "along b": 2.04, "at 21° from a": 2.09}, "birefringence_at_long_wavelengths": 0.064, "birefringence_at_589_nm": 0.073, "abbe_number": 24, "onset_of_direct_absorption_at_1_per_μm_eV": 4.25, "onset_above_band_gap_eV": 0.27, "onset_of_direct_absorption_at_10_per_μm_eV": 4.63, "direct_absorption_at_589_nm_per_μm": 0, "efficiency_of_an_ideal_solar_cell_0.5_μm_thick_by_direct_absorption_percent": 0.0}, "structure": {"cell": {"a": 6.948, "b": 11.802, "c": 5.835, "beta": 110.27}, "sites": [["Ge", "4e", 0.0034, 0.1766, 0.4376], ["As", "4e", 0.2713, 0.5867, 0.7144], ["As", "4e", 0.3775, 0.1403, -0.0005], ["O", "4e", 0.1661, 0.703, 0.5212], ["O", "4e", 0.1737, 0.2269, 0.8097], ["O", "4e", 0.2173, 0.0172, 0.972], ["O", "4e", 0.4613, 0.1056, 0.7471]], "relaxed_in": "r²SCAN", "starting_structure": "a guess, made by putting other elements into another crystal's structure, and relaxing or resizing it with learned potentials"}, "ground_state": {"method": "r²SCAN", "program": "dft", "energy_above_hull_meV_per_atom": 147, "magnetic_order": "none"}, "notes_on_the_results": {"notes": ["Every transition is moved up by 0.69 eV, which makes the least direct gap 4.22 eV, as in HSE06. The band gap in HSE06 is 3.98 eV, and without phonons nothing is absorbed between the two.", "The transition across r²SCAN's least direct gap, at the zone-boundary point k = (0.5, 0, 0), is weak: its Kane energy 2|p|²/m is 0.32 eV, as a mean over polarisations. That is summed over the 2 transitions within about 0.03 eV of the lowest. The first transition at that point whose mean Kane energy is 1 eV or more lies 0.29 eV higher.", "Some polarisation reaches 1 per μm at 4.22 eV, and at 4.52 eV all of them do, a spread of 0.30 eV. The first polarisation lies at 13° from c and the last nearly perpendicular to the bc plane, 85° apart.", "Up to 11 eV, the mean ε₂, smoothed by 0.1 eV, has peaks of 5.1 at 6.0 eV, 5.0 at 6.7 eV and 5.2 at 7.9 eV."]}, "run_times": {"this_property": ["HSE06 single point with band energies (28 atoms, 12 k-points, bands at 8 k-points): 27 s on 16 vCPUs (Intel Xeon).", "r²SCAN single point with independent-particle optics (28 atoms, 40 k-points, 228 bands, k·p interpolation between the k-points): 2.2 min on 4 vCPUs (AMD EPYC).", "r²SCAN single point with independent-particle optics (28 atoms, 40 k-points, 1 k-point for the optics, 52 empty bands): 20 s on 16 vCPUs (AMD EPYC).", "Together these used 22 vCPU-minutes."]}}